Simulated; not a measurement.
{"formula": "Y3IrAgAuIn3", "space_group": "P-6", "property": "orbital make-up of the electronic states", "method": {"name": "r²SCAN, with Löwdin's projections of the states", "program": "our DFT code", "known_error": "In our tests on 61 crystals, our DFT code and VASP agreed within 0.05 eV on a centre and 1 point on a share nine times in ten, but another choice of orbitals often changes a share by 10 to 60% of itself, and typically moves a centre by 0.1 eV, or by 0.3 for an early metal's d and 0.7 for a metal's p."}, "notes": ["Our DFT code projects the states on free atoms' orbitals, made orthogonal by Löwdin's method, and our own script averages over energy, so counts and shares are approximate.", "A shell's centre is the mean energy of the middle 80% of its filled states, over all its element's atoms, and its marks are the means around their 10% and 90% points. Its count includes its share of the bonds, so a formally empty shell has one too.", "Energies are from the Fermi level, and states are counted down to −12 eV, or −17 for Y 4d, In 5s and In 5p. A shell may have gaps between its marks, so its centre is a mean and needn't be a level. Weight in a distant band can pull a mark far out, and the centre too.", "Densities of states are of both spins, and are converged to about 5%, except beside narrow peaks and in dips. Those at the Fermi level are averaged over about 0.1 eV, so beside a steep edge they take in its tail.", "The rest of the states lies in shells that aren't named, such as most elements' outer s, or in no orbital, as between the atoms. Most metals' empty p shells aren't projected on, so their neighbours' counts and shares take in part of that weight.", "The d shell of Y is wide enough to take in part of the neighbours' states, so its weight in the filled states and at the Fermi level can be too high.", "These states are calculated without spin–orbit coupling, which would split Au 5d, In 5p and Ir 5d."], "values": {"filled_shells": {"Y 4d": {"electrons_per_atom": 2.1, "centre_eV": -2.36, "lower_mark_eV": -5.8, "upper_mark_eV": -0.3}, "Ir 5d": {"electrons_per_atom": 8.1, "centre_eV": -2.44, "lower_mark_eV": -3.4, "upper_mark_eV": -1.2}, "Ag 4d": {"electrons_per_atom": 9.7, "centre_eV": -5.52, "lower_mark_eV": -6.3, "upper_mark_eV": -4.8}, "Au 5d": {"electrons_per_atom": 9.6, "centre_eV": -4.89, "lower_mark_eV": -5.4, "upper_mark_eV": -4.1}, "In 5s": {"electrons_per_atom": 1.2, "centre_eV": -5.92, "lower_mark_eV": -7.8, "upper_mark_eV": -2.0}, "In 5p": {"electrons_per_atom": 2.4, "centre_eV": -2.53, "lower_mark_eV": -5.9, "upper_mark_eV": -0.4}}, "states_at_the_fermi_level_per_eV_per_atom": 0.5, "mean_states_per_eV_per_atom_in_ranges_from_the_fermi_level": {"−1.5 to 0 eV": 0.55, "−0.3 to 0 eV": 0.58, "0 to 0.3 eV": 0.39, "0 to 1.5 eV": 0.37}, "shares_at_the_fermi_level_percent": {"Y 4d": 44, "In 5p": 31, "Ir 5d": 8, "In 5s": 2, "Au 5d": 1, "Ag 4d": 1, "the rest": 13}, "states_at_the_fermi_level_per_eV_per_atom_of_its_element": {"Y 4d": 0.65, "Ir 5d": 0.35, "Ag 4d": 0.045, "Au 5d": 0.055, "In 5s": 0.036, "In 5p": 0.46}}, "structure": {"cell": {"a": 7.832, "c": 3.781}, "sites": [["Y", "3j", 0.3121, 0.0647, 0], ["Ir", "1b", 0, 0, 0.5], ["Ag", "1c", "1/3", "2/3", 0], ["Au", "1f", "2/3", "1/3", 0.5], ["In", "3k", 0.0654, 0.6663, 0.5]], "relaxed_in": "r²SCAN", "starting_structure": "a calculated one from the Open Quantum Materials Database"}, "ground_state": {"method": "r²SCAN", "program": "our DFT code", "energy_above_hull_meV_per_atom": 0, "magnetic_order": "none"}, "notes_on_the_results": {"notes": ["Within 1.5 eV of the Fermi level the density of states, per eV and atom and averaged over about 0.1 eV, is highest (0.73) at −0.75 eV. It stays above half of that from −1.78 to +0.18 eV, which reaches beyond those 1.5 eV. Within 1.5 eV of the Fermi level it is lowest (0.24) at +0.70 eV."]}, "run_times": {"this_property": ["Our DFT code, r²SCAN single point with density of states (9 atoms, 324 k-points, 1,700-point k-mesh for the density of states): 23 s on 16 vCPUs (AMD EPYC)."]}}